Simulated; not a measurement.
{"series": "On amorphous Al₂O₃ with 7.2 F per nm², HL hands one L to one Al atom, and leaves with one of the surface's halogen atoms", "what_changes": "the ligand L", "about": "These values are gathered from the members' own records, and the series may have further members that aren't given here. A pair of members is compared in the methods that have both. The methods disagree on it if two put it in opposite orders, each by more than any stated margin, and it's otherwise too close to tell if one is within that margin. Signs are counted likewise. A percentage is null where the mean size is within the margin. Agreement between methods doesn't show that they're right.", "quantities": [{"quantity": "the barrier from the lowest earlier minimum on the surface to the saddle, in eV", "methods_and_checks": ["A model of a step in thermal atomic layer etching. Materials and reagents are varied systematically, so this pair needn't be a known or workable etch. A star marks what is bound to the surface. Each gas is the one written molecule, though some would condense or form dimers, as those of Al and Ga do strongly. Plane-wave PAW DFT on slabs in the DFT code, with no zero-point terms. A learned potential proposed the structures, r²SCAN+rVV10 converged them, and any other method is a single point on those. This sort missed our check against the temperatures at which chlorosilanes begin to exchange Cl for F on fluoride powders, which tests only an order. Over 14 cases, the path's highest point over the free reagent in r²SCAN+rVV10 put 16 of 22 like pairs (73%) in the measured order, where the mark was 75% and chance gives 50%. No other reagent or sort of surface was tested. Si(CH₃)₄, which doesn't react, lay above SiCl₄ on 5 of the 5 fluorides that have both values, where the mark was 5 of 6. No single step's measured barrier was found. RPBE has no dispersion term, so can put a state that dispersion binds, as it does a large adsorbed molecule, far too high. The methods' agreement is therefore also counted without it. A search with twice the effort and another seed led DFT to a highest saddle or a product over 0.1 eV lower in 8 of 28 repeated cases (by up to 1.19 eV), and to another sort of outcome in 3. On bare oxides alone, it found a lower one in 4 of 7. "], "members": [{"member": "Br", "note": "F* + HBr → Br* + HF. H goes to a terminal F of the same Al atom. It's on the prepared surface, which can rebuild to a lower form. Its own record lists a doubt. It counts from the gas bound at another site.", "r²SCAN+rVV10": 0.76, "HSE06-D3(BJ)": 0.76, "rev-vdW-DF2": 0.75, "RPBE": 0.67, "ωB97M-V": 0.9}, {"member": "Cl", "note": "F* + HCl → Cl* + HF. H goes to a terminal F of the same Al atom. In r²SCAN+rVV10 this path's own products lie 0.1 eV above the saddle. It's on the prepared surface, which can rebuild to a lower form. Its own record lists a doubt. It counts from the gas bound at another site.", "r²SCAN+rVV10": 0.72, "HSE06-D3(BJ)": 0.73, "rev-vdW-DF2": 0.71, "RPBE": 0.64, "ωB97M-V": 0.87}, {"member": "HCOO", "note": "F* + HCOOH → HCOO* + HF. H goes to a terminal F that isn't bonded to that Al atom. Once the gas had left, the ligand moved to another atom. It's on the prepared surface, which can rebuild to a lower form. The path rises with no saddle."}, {"member": "I", "note": "F* + HI → I* + HF. H goes to a terminal F of the same Al atom. It's on the prepared surface, which can rebuild to a lower form. Its own record lists a doubt. It counts from the gas bound at another site.", "r²SCAN+rVV10": 0.85, "HSE06-D3(BJ)": 0.9, "rev-vdW-DF2": 0.83, "RPBE": 0.72, "ωB97M-V": 1.03}, {"member": "acac", "note": "F* + Hacac → acac* + HF. acac is acetylacetonate. H goes to a terminal F of the same Al atom. The path starts after a move of one of the surface's F, whose barrier is unknown. No path was converged up to one of its minima, so a higher saddle may lie there. It's on the prepared surface, which can rebuild to a lower form. Its own record lists a doubt. It counts from the gas bound at another site.", "r²SCAN+rVV10": 1.28, "HSE06-D3(BJ)": 1.34, "rev-vdW-DF2": 1.29, "RPBE": 1.39, "ωB97M-V": 1.34}, {"member": "hfac", "note": "F* + Hhfac → hfac* + HF. hfac is hexafluoroacetylacetonate. H goes to a terminal F of the same Al atom. In r²SCAN+rVV10 another proposed path, which wasn't followed, has a saddle 0.5 eV lower. It's on the prepared surface, which can rebuild to a lower form. Its own record lists a doubt. It counts from the gas bound at another site.", "r²SCAN+rVV10": 1.2, "HSE06-D3(BJ)": 1.22, "rev-vdW-DF2": 1.17, "RPBE": 1.29, "ωB97M-V": 1.23}], "agreement": {"margin": 0.03, "all methods but RPBE": {"on_each_member's_sign": {"agree": 5, "disagree": 0}, "on_each_pair's_order": {"agree": 9, "disagree": 0, "too_close_to_tell": 1}}, "all methods": {"on_each_member's_sign": {"agree": 5, "disagree": 0}, "on_each_pair's_order": {"agree": 9, "disagree": 0, "too_close_to_tell": 1}}, "HSE06-D3(BJ) against r²SCAN+rVV10": {"on_each_member's_sign": {"agree": 5, "disagree": 0}, "on_each_pair's_order": {"agree": 9, "disagree": 0, "too_close_to_tell": 1}, "mean_difference": 0.028, "mean_absolute_difference_as_percent_of_the_mean_size": 2.9, "mean_absolute_difference_in_changes_between_members_as_percent_of_their_mean_size": 10.3}, "rev-vdW-DF2 against r²SCAN+rVV10": {"on_each_member's_sign": {"agree": 5, "disagree": 0}, "on_each_pair's_order": {"agree": 10, "disagree": 0}, "mean_difference": -0.012, "mean_absolute_difference_as_percent_of_the_mean_size": 1.7, "mean_absolute_difference_in_changes_between_members_as_percent_of_their_mean_size": 5.8}, "ωB97M-V against r²SCAN+rVV10": {"on_each_member's_sign": {"agree": 5, "disagree": 0}, "on_each_pair's_order": {"agree": 9, "disagree": 0, "too_close_to_tell": 1}, "mean_difference": 0.112, "mean_absolute_difference_as_percent_of_the_mean_size": 11.6, "mean_absolute_difference_in_changes_between_members_as_percent_of_their_mean_size": 25.0}, "RPBE against r²SCAN+rVV10": {"on_each_member's_sign": {"agree": 5, "disagree": 0}, "on_each_pair's_order": {"agree": 9, "disagree": 0, "too_close_to_tell": 1}, "mean_difference": -0.02, "mean_absolute_difference_as_percent_of_the_mean_size": 10.4, "mean_absolute_difference_in_changes_between_members_as_percent_of_their_mean_size": 42.3}}}, {"quantity": "the largest rise on the whole way from the reactants to the products, any desorption included, in eV", "methods_and_checks": ["A model of a step in thermal atomic layer etching. Materials and reagents are varied systematically, so this pair needn't be a known or workable etch. A star marks what is bound to the surface. Each gas is the one written molecule, though some would condense or form dimers, as those of Al and Ga do strongly. Plane-wave PAW DFT on slabs in the DFT code, with no zero-point terms. A learned potential proposed the structures, r²SCAN+rVV10 converged them, and any other method is a single point on those. This sort missed our check against the temperatures at which chlorosilanes begin to exchange Cl for F on fluoride powders, which tests only an order. Over 14 cases, the path's highest point over the free reagent in r²SCAN+rVV10 put 16 of 22 like pairs (73%) in the measured order, where the mark was 75% and chance gives 50%. No other reagent or sort of surface was tested. Si(CH₃)₄, which doesn't react, lay above SiCl₄ on 5 of the 5 fluorides that have both values, where the mark was 5 of 6. No single step's measured barrier was found. RPBE has no dispersion term, so can put a state that dispersion binds, as it does a large adsorbed molecule, far too high. The methods' agreement is therefore also counted without it. A search with twice the effort and another seed led DFT to a highest saddle or a product over 0.1 eV lower in 8 of 28 repeated cases (by up to 1.19 eV), and to another sort of outcome in 3. On bare oxides alone, it found a lower one in 4 of 7. "], "members": [{"member": "Br", "note": "F* + HBr → Br* + HF. H goes to a terminal F of the same Al atom. It's on the prepared surface, which can rebuild to a lower form. Its own record lists a doubt. It counts from the gas bound at another site. ", "r²SCAN+rVV10": 0.85, "HSE06-D3(BJ)": 0.76, "rev-vdW-DF2": 0.8, "RPBE": 0.67, "ωB97M-V": 0.9}, {"member": "Cl", "note": "F* + HCl → Cl* + HF. H goes to a terminal F of the same Al atom. In r²SCAN+rVV10 this path's own products lie 0.1 eV above the saddle. It's on the prepared surface, which can rebuild to a lower form. Its own record lists a doubt. It counts from the gas bound at another site.", "r²SCAN+rVV10": 0.84, "HSE06-D3(BJ)": 0.73, "rev-vdW-DF2": 0.78, "RPBE": 0.64, "ωB97M-V": 0.87}, {"member": "HCOO", "note": "F* + HCOOH → HCOO* + HF. H goes to a terminal F that isn't bonded to that Al atom. Once the gas had left, the ligand moved to another atom. It's on the prepared surface, which can rebuild to a lower form. Its path ends far above the lowest product."}, {"member": "I", "note": "F* + HI → I* + HF. H goes to a terminal F of the same Al atom. It's on the prepared surface, which can rebuild to a lower form. Its own record lists a doubt. It counts from the gas bound at another site.", "r²SCAN+rVV10": 0.94, "HSE06-D3(BJ)": 0.9, "rev-vdW-DF2": 0.9, "RPBE": 0.72, "ωB97M-V": 1.03}, {"member": "acac", "note": "F* + Hacac → acac* + HF. acac is acetylacetonate. H goes to a terminal F of the same Al atom. The path starts after a move of one of the surface's F, whose barrier is unknown. No path was converged up to one of its minima, so a higher saddle may lie there. It's on the prepared surface, which can rebuild to a lower form. Its own record lists a doubt. It counts from the gas bound at another site.", "r²SCAN+rVV10": 1.28, "HSE06-D3(BJ)": 1.34, "rev-vdW-DF2": 1.29, "RPBE": 1.39, "ωB97M-V": 1.34}, {"member": "hfac", "note": "F* + Hhfac → hfac* + HF. hfac is hexafluoroacetylacetonate. H goes to a terminal F of the same Al atom. In r²SCAN+rVV10 another proposed path, which wasn't followed, has a saddle 0.5 eV lower. It's on the prepared surface, which can rebuild to a lower form. Its own record lists a doubt. It counts from the gas bound at another site.", "r²SCAN+rVV10": 1.2, "HSE06-D3(BJ)": 1.22, "rev-vdW-DF2": 1.17, "RPBE": 1.29, "ωB97M-V": 1.23}], "agreement": {"margin": 0.03, "all methods but RPBE": {"on_each_member's_sign": {"agree": 5, "disagree": 0}, "on_each_pair's_order": {"agree": 9, "disagree": 0, "too_close_to_tell": 1}}, "all methods": {"on_each_member's_sign": {"agree": 5, "disagree": 0}, "on_each_pair's_order": {"agree": 9, "disagree": 0, "too_close_to_tell": 1}}, "HSE06-D3(BJ) against r²SCAN+rVV10": {"on_each_member's_sign": {"agree": 5, "disagree": 0}, "on_each_pair's_order": {"agree": 9, "disagree": 0, "too_close_to_tell": 1}, "mean_difference": -0.032, "mean_absolute_difference_as_percent_of_the_mean_size": 6.3, "mean_absolute_difference_in_changes_between_members_as_percent_of_their_mean_size": 36.6}, "rev-vdW-DF2 against r²SCAN+rVV10": {"on_each_member's_sign": {"agree": 5, "disagree": 0}, "on_each_pair's_order": {"agree": 9, "disagree": 0, "too_close_to_tell": 1}, "mean_difference": -0.034, "mean_absolute_difference_as_percent_of_the_mean_size": 3.7, "mean_absolute_difference_in_changes_between_members_as_percent_of_their_mean_size": 13.0}, "ωB97M-V against r²SCAN+rVV10": {"on_each_member's_sign": {"agree": 5, "disagree": 0}, "on_each_pair's_order": {"agree": 9, "disagree": 0, "too_close_to_tell": 1}, "mean_difference": 0.052, "mean_absolute_difference_as_percent_of_the_mean_size": 5.1, "mean_absolute_difference_in_changes_between_members_as_percent_of_their_mean_size": 12.2}, "RPBE against r²SCAN+rVV10": {"on_each_member's_sign": {"agree": 5, "disagree": 0}, "on_each_pair's_order": {"agree": 9, "disagree": 0, "too_close_to_tell": 1}, "mean_difference": -0.08, "mean_absolute_difference_as_percent_of_the_mean_size": 15.7, "mean_absolute_difference_in_changes_between_members_as_percent_of_their_mean_size": 77.2}}}, {"quantity": "the saddle's energy from the gas, in eV", "methods_and_checks": ["A model of a step in thermal atomic layer etching. Materials and reagents are varied systematically, so this pair needn't be a known or workable etch. A star marks what is bound to the surface. Each gas is the one written molecule, though some would condense or form dimers, as those of Al and Ga do strongly. Plane-wave PAW DFT on slabs in the DFT code, with no zero-point terms. A learned potential proposed the structures, r²SCAN+rVV10 converged them, and any other method is a single point on those. This sort missed our check against the temperatures at which chlorosilanes begin to exchange Cl for F on fluoride powders, which tests only an order. Over 14 cases, the path's highest point over the free reagent in r²SCAN+rVV10 put 16 of 22 like pairs (73%) in the measured order, where the mark was 75% and chance gives 50%. No other reagent or sort of surface was tested. Si(CH₃)₄, which doesn't react, lay above SiCl₄ on 5 of the 5 fluorides that have both values, where the mark was 5 of 6. No single step's measured barrier was found. RPBE has no dispersion term, so can put a state that dispersion binds, as it does a large adsorbed molecule, far too high. The methods' agreement is therefore also counted without it. A search with twice the effort and another seed led DFT to a highest saddle or a product over 0.1 eV lower in 8 of 28 repeated cases (by up to 1.19 eV), and to another sort of outcome in 3. On bare oxides alone, it found a lower one in 4 of 7. "], "members": [{"member": "Br", "note": "F* + HBr → Br* + HF. H goes to a terminal F of the same Al atom. It's on the prepared surface, which can rebuild to a lower form. Its own record lists a doubt.", "r²SCAN+rVV10": 0.16, "HSE06-D3(BJ)": 0.14, "rev-vdW-DF2": 0.21, "RPBE": 0.48, "ωB97M-V": 0.33}, {"member": "Cl", "note": "F* + HCl → Cl* + HF. H goes to a terminal F of the same Al atom. In r²SCAN+rVV10 this path's own products lie 0.1 eV above the saddle. It's on the prepared surface, which can rebuild to a lower form. Its own record lists a doubt.", "r²SCAN+rVV10": 0.12, "HSE06-D3(BJ)": 0.14, "rev-vdW-DF2": 0.17, "RPBE": 0.44, "ωB97M-V": 0.29}, {"member": "HCOO", "note": "F* + HCOOH → HCOO* + HF. H goes to a terminal F that isn't bonded to that Al atom. Once the gas had left, the ligand moved to another atom. It's on the prepared surface, which can rebuild to a lower form. The path rises with no saddle."}, {"member": "I", "note": "F* + HI → I* + HF. H goes to a terminal F of the same Al atom. It's on the prepared surface, which can rebuild to a lower form. Its own record lists a doubt.", "r²SCAN+rVV10": 0.27, "HSE06-D3(BJ)": 0.24, "rev-vdW-DF2": 0.31, "RPBE": 0.57, "ωB97M-V": 0.46}, {"member": "acac", "note": "F* + Hacac → acac* + HF. acac is acetylacetonate. H goes to a terminal F of the same Al atom. The path starts after a move of one of the surface's F, whose barrier is unknown. No path was converged up to one of its minima, so a higher saddle may lie there. It's on the prepared surface, which can rebuild to a lower form. Its own record lists a doubt.", "r²SCAN+rVV10": -0.47, "HSE06-D3(BJ)": -0.37, "rev-vdW-DF2": -0.3, "RPBE": 0.49, "ωB97M-V": -0.42}, {"member": "hfac", "note": "F* + Hhfac → hfac* + HF. hfac is hexafluoroacetylacetonate. H goes to a terminal F of the same Al atom. In r²SCAN+rVV10 another proposed path, which wasn't followed, has a saddle 0.5 eV lower. It's on the prepared surface, which can rebuild to a lower form. Its own record lists a doubt.", "r²SCAN+rVV10": -0.22, "HSE06-D3(BJ)": -0.05, "rev-vdW-DF2": -0.02, "RPBE": 1.0, "ωB97M-V": -0.16}], "agreement": {"margin": 0.03, "all methods but RPBE": {"on_each_member's_sign": {"agree": 4, "disagree": 0, "too_close_to_tell": 1}, "on_each_pair's_order": {"agree": 9, "disagree": 0, "too_close_to_tell": 1}}, "all methods": {"on_each_member's_sign": {"agree": 3, "disagree": 2}, "on_each_pair's_order": {"agree": 4, "disagree": 4, "too_close_to_tell": 2}}, "HSE06-D3(BJ) against r²SCAN+rVV10": {"on_each_member's_sign": {"agree": 5, "disagree": 0}, "on_each_pair's_order": {"agree": 9, "disagree": 0, "too_close_to_tell": 1}, "mean_difference": 0.048, "mean_absolute_difference_as_percent_of_the_mean_size": 27.4, "mean_absolute_difference_in_changes_between_members_as_percent_of_their_mean_size": 28.0}, "rev-vdW-DF2 against r²SCAN+rVV10": {"on_each_member's_sign": {"agree": 4, "disagree": 0, "too_close_to_tell": 1}, "on_each_pair's_order": {"agree": 10, "disagree": 0}, "mean_difference": 0.102, "mean_absolute_difference_as_percent_of_the_mean_size": 41.1, "mean_absolute_difference_in_changes_between_members_as_percent_of_their_mean_size": 23.7}, "ωB97M-V against r²SCAN+rVV10": {"on_each_member's_sign": {"agree": 5, "disagree": 0}, "on_each_pair's_order": {"agree": 10, "disagree": 0}, "mean_difference": 0.128, "mean_absolute_difference_as_percent_of_the_mean_size": 51.6, "mean_absolute_difference_in_changes_between_members_as_percent_of_their_mean_size": 21.0}, "RPBE against r²SCAN+rVV10": {"on_each_member's_sign": {"agree": 3, "disagree": 2}, "on_each_pair's_order": {"agree": 5, "disagree": 4, "too_close_to_tell": 1}, "mean_difference": 0.624, "mean_absolute_difference_as_percent_of_the_mean_size": 251.6, "mean_absolute_difference_in_changes_between_members_as_percent_of_their_mean_size": 133.3}}}, {"quantity": "the adsorption energy, in eV", "methods_and_checks": ["A model of a step in thermal atomic layer etching. Materials and reagents are varied systematically, so this pair needn't be a known or workable etch. A star marks what is bound to the surface. Each gas is the one written molecule, though some would condense or form dimers, as those of Al and Ga do strongly. Plane-wave PAW DFT on slabs in the DFT code, with no zero-point terms. A learned potential proposed the structures, r²SCAN+rVV10 converged them, and any other method is a single point on those. This sort missed our check against the temperatures at which chlorosilanes begin to exchange Cl for F on fluoride powders, which tests only an order. Over 14 cases, the path's highest point over the free reagent in r²SCAN+rVV10 put 16 of 22 like pairs (73%) in the measured order, where the mark was 75% and chance gives 50%. No other reagent or sort of surface was tested. Si(CH₃)₄, which doesn't react, lay above SiCl₄ on 5 of the 5 fluorides that have both values, where the mark was 5 of 6. No single step's measured barrier was found. RPBE has no dispersion term, so can put a state that dispersion binds, as it does a large adsorbed molecule, far too high. The methods' agreement is therefore also counted without it. A search with twice the effort and another seed led DFT to a highest saddle or a product over 0.1 eV lower in 8 of 28 repeated cases (by up to 1.19 eV), and to another sort of outcome in 3. On bare oxides alone, it found a lower one in 4 of 7. "], "members": [{"member": "Br", "note": "F* + HBr → Br* + HF. It's on the prepared surface, which can rebuild to a lower form. Its own record lists a doubt.", "r²SCAN+rVV10": -0.6, "HSE06-D3(BJ)": -0.62, "rev-vdW-DF2": -0.53, "RPBE": -0.19, "ωB97M-V": -0.58}, {"member": "Cl", "note": "F* + HCl → Cl* + HF. It's on the prepared surface, which can rebuild to a lower form. Its own record lists a doubt.", "r²SCAN+rVV10": -0.6, "HSE06-D3(BJ)": -0.59, "rev-vdW-DF2": -0.53, "RPBE": -0.2, "ωB97M-V": -0.58}, {"member": "HCOO", "note": "F* + HCOOH → HCOO* + HF. Once the gas had left, the ligand moved to another atom. It's on the prepared surface, which can rebuild to a lower form. Its own record lists a doubt. In the adsorbed complex one of the surface's O atoms has also moved to another Al. ", "r²SCAN+rVV10": -1.78, "HSE06-D3(BJ)": -1.71, "rev-vdW-DF2": -1.54, "RPBE": -0.91, "ωB97M-V": -1.71}, {"member": "I", "note": "F* + HI → I* + HF. It's on the prepared surface, which can rebuild to a lower form. Its own record lists a doubt.", "r²SCAN+rVV10": -0.58, "HSE06-D3(BJ)": -0.66, "rev-vdW-DF2": -0.52, "RPBE": -0.15, "ωB97M-V": -0.56}, {"member": "acac", "note": "F* + Hacac → acac* + HF. acac is acetylacetonate. It's on the prepared surface, which can rebuild to a lower form. Its own record lists a doubt.", "r²SCAN+rVV10": -1.75, "HSE06-D3(BJ)": -1.71, "rev-vdW-DF2": -1.58, "RPBE": -0.91, "ωB97M-V": -1.76}, {"member": "hfac", "note": "F* + Hhfac → hfac* + HF. hfac is hexafluoroacetylacetonate. It's on the prepared surface, which can rebuild to a lower form. Its own record lists a doubt.", "r²SCAN+rVV10": -1.43, "HSE06-D3(BJ)": -1.26, "rev-vdW-DF2": -1.19, "RPBE": -0.29, "ωB97M-V": -1.39}], "agreement": {"margin": 0.03, "all methods but RPBE": {"on_each_member's_sign": {"agree": 6, "disagree": 0}, "on_each_pair's_order": {"agree": 11, "disagree": 0, "too_close_to_tell": 4}}, "all methods": {"on_each_member's_sign": {"agree": 6, "disagree": 0}, "on_each_pair's_order": {"agree": 11, "disagree": 2, "too_close_to_tell": 2}}, "HSE06-D3(BJ) against r²SCAN+rVV10": {"on_each_member's_sign": {"agree": 6, "disagree": 0}, "on_each_pair's_order": {"agree": 11, "disagree": 0, "too_close_to_tell": 4}, "mean_difference": 0.0317, "mean_absolute_difference_as_percent_of_the_mean_size": 5.8, "mean_absolute_difference_in_changes_between_members_as_percent_of_their_mean_size": 15.1}, "rev-vdW-DF2 against r²SCAN+rVV10": {"on_each_member's_sign": {"agree": 6, "disagree": 0}, "on_each_pair's_order": {"agree": 11, "disagree": 0, "too_close_to_tell": 4}, "mean_difference": 0.142, "mean_absolute_difference_as_percent_of_the_mean_size": 12.6, "mean_absolute_difference_in_changes_between_members_as_percent_of_their_mean_size": 14.7}, "ωB97M-V against r²SCAN+rVV10": {"on_each_member's_sign": {"agree": 6, "disagree": 0}, "on_each_pair's_order": {"agree": 11, "disagree": 0, "too_close_to_tell": 4}, "mean_difference": 0.0267, "mean_absolute_difference_as_percent_of_the_mean_size": 2.7, "mean_absolute_difference_in_changes_between_members_as_percent_of_their_mean_size": 4.5}, "RPBE against r²SCAN+rVV10": {"on_each_member's_sign": {"agree": 6, "disagree": 0}, "on_each_pair's_order": {"agree": 11, "disagree": 0, "too_close_to_tell": 4}, "mean_difference": 0.682, "mean_absolute_difference_as_percent_of_the_mean_size": 60.7, "mean_absolute_difference_in_changes_between_members_as_percent_of_their_mean_size": 53.4}}}, {"quantity": "the reaction energy, in eV", "methods_and_checks": ["A model of a step in thermal atomic layer etching. Materials and reagents are varied systematically, so this pair needn't be a known or workable etch. A star marks what is bound to the surface. Each gas is the one written molecule, though some would condense or form dimers, as those of Al and Ga do strongly. Plane-wave PAW DFT on slabs in the DFT code, with no zero-point terms. A learned potential proposed the structures, r²SCAN+rVV10 converged them, and any other method is a single point on those. This sort missed our check against the temperatures at which chlorosilanes begin to exchange Cl for F on fluoride powders, which tests only an order. Over 14 cases, the path's highest point over the free reagent in r²SCAN+rVV10 put 16 of 22 like pairs (73%) in the measured order, where the mark was 75% and chance gives 50%. No other reagent or sort of surface was tested. Si(CH₃)₄, which doesn't react, lay above SiCl₄ on 5 of the 5 fluorides that have both values, where the mark was 5 of 6. No single step's measured barrier was found. RPBE has no dispersion term, so can put a state that dispersion binds, as it does a large adsorbed molecule, far too high. The methods' agreement is therefore also counted without it. A search with twice the effort and another seed led DFT to a highest saddle or a product over 0.1 eV lower in 8 of 28 repeated cases (by up to 1.19 eV), and to another sort of outcome in 3. On bare oxides alone, it found a lower one in 4 of 7. "], "members": [{"member": "Br", "note": "F* + HBr → Br* + HF. It's on the prepared surface, which can rebuild to a lower form. Its own record lists a doubt.", "r²SCAN+rVV10": 0.25, "HSE06-D3(BJ)": 0.09, "rev-vdW-DF2": 0.26, "RPBE": 0.32, "ωB97M-V": 0.21}, {"member": "Cl", "note": "F* + HCl → Cl* + HF. It's on the prepared surface, which can rebuild to a lower form. Its own record lists a doubt.", "r²SCAN+rVV10": 0.24, "HSE06-D3(BJ)": 0.12, "rev-vdW-DF2": 0.24, "RPBE": 0.29, "ωB97M-V": 0.21}, {"member": "HCOO", "note": "F* + HCOOH → HCOO* + HF. It's on the prepared surface, which can rebuild to a lower form. The surface after is in the lowest form that was found with the ligand on that atom, and not the path's own. In that form the metal atom has moved by 2.7 Å, and the value includes that. Its own record lists a doubt.", "r²SCAN+rVV10": -0.59, "rev-vdW-DF2": -0.6, "RPBE": -0.41, "HSE06-D3(BJ)": -0.55, "ωB97M-V": -0.71}, {"member": "I", "note": "F* + HI → I* + HF. It's on the prepared surface, which can rebuild to a lower form. Its own record lists a doubt.", "r²SCAN+rVV10": 0.37, "HSE06-D3(BJ)": 0.14, "rev-vdW-DF2": 0.38, "RPBE": 0.46, "ωB97M-V": 0.32}, {"member": "acac", "note": "F* + Hacac → acac* + HF. acac is acetylacetonate. It's on the prepared surface, which can rebuild to a lower form. The surface after is in the lowest form that was found with the ligand on that atom, and not the path's own. In that form the metal atom has moved by 2.8 Å, and the value includes that. Its own record lists a doubt.", "r²SCAN+rVV10": -0.96, "rev-vdW-DF2": -0.97, "RPBE": -0.52, "HSE06-D3(BJ)": -0.98, "ωB97M-V": -1.16}, {"member": "hfac", "note": "F* + Hhfac → hfac* + HF. hfac is hexafluoroacetylacetonate. It's on the prepared surface, which can rebuild to a lower form. The surface after is in the lowest form that was found with the ligand on that atom, and not the path's own. In that form the metal atom has moved by 2.9 Å, and the value includes that. Its own record lists a doubt.", "r²SCAN+rVV10": -0.71, "rev-vdW-DF2": -0.68, "RPBE": -0.15, "HSE06-D3(BJ)": -0.63, "ωB97M-V": -0.86}], "agreement": {"margin": 0.03, "all methods but RPBE": {"on_each_member's_sign": {"agree": 6, "disagree": 0}, "on_each_pair's_order": {"agree": 13, "disagree": 0, "too_close_to_tell": 2}}, "all methods": {"on_each_member's_sign": {"agree": 6, "disagree": 0}, "on_each_pair's_order": {"agree": 12, "disagree": 1, "too_close_to_tell": 2}}, "HSE06-D3(BJ) against r²SCAN+rVV10": {"on_each_member's_sign": {"agree": 6, "disagree": 0}, "on_each_pair's_order": {"agree": 13, "disagree": 0, "too_close_to_tell": 2}, "mean_difference": -0.0683, "mean_absolute_difference_as_percent_of_the_mean_size": 20.8, "mean_absolute_difference_in_changes_between_members_as_percent_of_their_mean_size": 21.7}, "rev-vdW-DF2 against r²SCAN+rVV10": {"on_each_member's_sign": {"agree": 6, "disagree": 0}, "on_each_pair's_order": {"agree": 14, "disagree": 0, "too_close_to_tell": 1}, "mean_difference": 0.005, "mean_absolute_difference_as_percent_of_the_mean_size": 2.2, "mean_absolute_difference_in_changes_between_members_as_percent_of_their_mean_size": 2.6}, "ωB97M-V against r²SCAN+rVV10": {"on_each_member's_sign": {"agree": 6, "disagree": 0}, "on_each_pair's_order": {"agree": 14, "disagree": 0, "too_close_to_tell": 1}, "mean_difference": -0.0983, "mean_absolute_difference_as_percent_of_the_mean_size": 18.9, "mean_absolute_difference_in_changes_between_members_as_percent_of_their_mean_size": 12.1}, "RPBE against r²SCAN+rVV10": {"on_each_member's_sign": {"agree": 6, "disagree": 0}, "on_each_pair's_order": {"agree": 13, "disagree": 1, "too_close_to_tell": 1}, "mean_difference": 0.232, "mean_absolute_difference_as_percent_of_the_mean_size": 44.6, "mean_absolute_difference_in_changes_between_members_as_percent_of_their_mean_size": 36.2}}}]}